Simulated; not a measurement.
{"formula": "BaYAu2", "space_group": "P4/mmm", "property": "optical response and colour of a metal", "method": {"name": "r²SCAN", "program": "dft", "known_error": "In our tests on 21 metals, its reflectance near 633 nm missed the measured one by 4 percentage points in the median, but by 19 to 28 in copper, TiN and AuAl₂, and in an earlier test by 38 in VN."}, "notes": ["The spectrum is that of independent particles, without local fields or spin–orbit coupling. The free electrons' damping isn't calculated, but taken as 0.1 eV. The transitions between bands are smeared by 0.1 eV, and their lifetimes, which would smooth peaks and dips, are left out.", "A reflectance is a flat surface's at normal incidence, and the colour is that of its mirror reflection in daylight. They and ε are means over polarisations. The film is free-standing and has that mean ε, and the sunlight is AM1.5G. The sphere is far smaller than the wavelength, and a value for a range is a mean over photon energy. The dip is the lowest clear local minimum from 390 to 750 nm, and its place is only rough.", "r²SCAN puts the filled d bands of Au too high, so any transitions from them begin too low, in a true metal by some tenths of an eV.", "The lowest plasmon is taken as the first energy at which ε₁ rises through zero with an ε₂ under 2, or under 5 if that zero is sharp. The strongest peak of energy loss can lie far higher. Over 8 eV ε₁ often grazes zero, so the plasmon can be many eV wide, and another zero could have counted. Its energy hasn't been tested against measurement."], "values": {"unscreened_plasma_energy_of_free_electrons_eV": 4.53, "least_unscreened_plasma_energy_over_polarisations_eV": 4.34, "polarisation_of_plasmon_and_onset": "none, as they are those of the mean ε", "lowest_plasmon_eV": 9.99, "interband_onset_eV": null, "reflectance_percent": {"450 nm": 41, "550 nm": 33, "633 nm": 42, "650 nm": 46}, "permittivity_at_633_nm": {"ε1": -1.8, "ε2": 6.3}, "dip_in_reflectance": {"wavelength_nm": 550, "reflectance_percent": 33}, "interband_ε2": {"0.5 eV": 71, "0.75 eV": 33, "1 eV": 17, "1.25 eV": 12, "1.5 eV": 9.0, "2 eV": 6.1, "3 eV": 9.1, "5 eV": 5.3}, "plasmonic_quality_−ε1/ε2_at_633_nm": 0.29, "colour_CIELAB": {"L*": 66, "a*": 9, "b*": -7, "C*": 12}, "sunlight_absorbed_by_an_opaque_piece_percent": 42, "daylight_through_a_10_nm_film_percent": 51, "width_of_hyperbolic_range_eV": 0.0, "absorption_of_a_small_sphere_in_water_um2_per_um3": {"400 to 700 nm": 25, "700 to 1350 nm": 9.4}, "mean_interband_ε2_from_800_to_2500_nm": 25}, "structure": {"cell": {"a": 3.735, "c": 7.737}, "sites": [["Ba", "1a", 0, 0, 0], ["Y", "1b", 0, 0, 0.5], ["Au", "2h", 0.5, 0.5, 0.3035]], "relaxed_in": "r²SCAN", "starting_structure": "a calculated one from the Alexandria database"}, "ground_state": {"method": "r²SCAN", "program": "dft", "energy_above_hull_meV_per_atom": 62, "magnetic_order": "none"}, "notes_on_the_results": {"notes": ["The free electrons' plasma energy is 4.53 eV (4.6 across c and 4.3 along c). The mean ε₁ first rises through zero at 2.11 eV, but with an ε₂ of 6.4 that is too damped to count as a plasmon. The lowest zero that is sharp, or has little loss, is the plasmon at 9.99 eV.", "Up to 8 eV, the mean ε₂ of the transitions between bands has local peaks of 10 at 2.8 eV and 7.2 at 4.3 eV. It is already over 1 at 0.3 eV, the lowest energy that is looked at, so no onset is given. A clear window, in which it stays under 1 just above the plasmon, is looked for only where the plasmon lies under 5 eV.", "At 633 nm, by axis, ε is −2.8 + 6.4i across c and 0.10 + 6.0i along c. Depending on the polarisation, it reflects 47% across c and 33% along c, a contrast of 13 points by the unrounded values.", "Between 0.5 and 5 eV, a small sphere of it in water absorbs with its most prominent peak at 3.32 eV, where its cross-section for each volume is 52 μm² per μm³ and ε is −1.5 + 4.7i for the polarisation that absorbs most. By 5 eV that cross-section has risen further, to 70. The sphere's plasmon needs ε₁ near −3.5 and a small ε₂.", "From 4.19 eV to 5.03 eV, ε₁ is negative for one polarisation and positive for another, and that is the widest of several such stretches. But to count as hyperbolic it has to be larger in size than ε₂ in both, and no such range is 0.05 eV wide. Within that stretch it comes nearest at 4.37 eV, where ε is 0.61 + 6.8i across c and −0.72 + 7.9i along c."]}, "run_times": {"this_property": ["r²SCAN single point with independent-particle optics (4 atoms, 512 k-points, 73 bands, k·p interpolation between the k-points): 35 s on 4 vCPUs (AMD EPYC)."]}}